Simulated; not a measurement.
{"formula": "C10H6AgNO2", "space_group": "P-1", "property": "relaxed structure and formation energy", "method": {"name": "r²SCAN+rVV10", "program": "dft", "known_error": "On molecular and organic crystals with hydrogen in our tests, none with a Hubbard U, it put 14 formation energies 0.1 eV per atom below their measured enthalpies, and made volumes 5% too small, on average. Its competing phases and elements may have used any of our builds. Put on one zero, their energies agreed within 0.13 meV per atom in nine of ten, but about one magnetic run in fifty ended in another state."}, "notes": ["The hull is built from a list of measured and predicted phases of these elements, in the same method. Most of those were relaxed by a learned potential and then loosely by DFT, which in a few left the potential's cell as it was.", "In our tests the cohesive energies of 22 transition metals missed by 0.4 eV per atom on average, and a compound carries its elements' errors in proportion.", "The formation energy leaves out zero-point energy, which matters with so much hydrogen.", "An organic compound can lie far above the hull and still keep, since its bonds change only over high barriers.", "The groups are judged by their atoms' distances, and leave out bonds to metals.", "A label such as Ag1 counts that element's sites, in the structure's order.", "The formation energy is relative to fcc Ag, graphite, O₂ molecules, N₂ molecules and H₂ molecules.", "Our list of phases has no other structure of this formula, so none was compared.", "r²SCAN+rVV10 puts Cu's and Ag's filled d levels too high, so such a compound's gap is typically 0.6 to 1.1 eV too narrow, and can close."], "caution": "Some of these results are doubtful; see the notes after them.", "structure": {"cell": {"a": 7.982, "b": 8.407, "c": 12.176, "alpha": 88.34, "beta": 100, "gamma": 95.98}, "sites": [["Ag", "2i", 0.1138, 0.068, 0.0966], ["Ag", "2i", 0.2891, 0.8937, 0.9668], ["C", "2i", 0.0476, 0.5616, 0.2022], ["C", "2i", 0.0296, 0.4481, 0.7051], ["C", "2i", 0.066, 0.4181, 0.1503], ["C", "2i", 0.0519, 0.7381, 0.7182], ["C", "2i", 0.0813, 0.5996, 0.6625], ["C", "2i", 0.1091, 0.7175, 0.153], ["C", "2i", 0.0974, 0.8913, 0.6758], ["C", "2i", 0.1583, 0.6195, 0.5663], ["C", "2i", 0.1688, 0.9058, 0.5807], ["C", "2i", 0.1998, 0.7695, 0.5254], ["C", "2i", 0.3263, 0.2399, 0.9132], ["C", "2i", 0.3557, 0.5394, 0.9071], ["C", "2i", 0.342, 0.2786, 0.4018], ["C", "2i", 0.3875, 0.3945, 0.862], ["C", "2i", 0.3682, 0.1414, 0.3458], ["C", "2i", 0.3935, 0.4282, 0.3643], ["C", "2i", 0.4727, 0.4027, 0.7731], ["C", "2i", 0.4502, 0.1544, 0.2549], ["C", "2i", 0.4921, 0.6933, 0.7836], ["C", "2i", 0.4756, 0.4462, 0.2702], ["O", "2i", 0.0949, 0.8439, 0.202], ["O", "2i", 0.1713, 0.7071, 0.0655], ["O", "2i", 0.224, 0.2491, 0.9798], ["O", "2i", 0.3824, 0.1142, 0.8859], ["N", "2i", 0.0193, 0.2747, 0.1875], ["N", "2i", 0.4061, 0.6826, 0.8716], ["H", "2i", 0.0493, 0.3399, 0.6647], ["H", "2i", 0.1215, 0.4225, 0.0752], ["H", "2i", 0.0732, -0.0047, 0.7192], ["H", "2i", 0.1811, 0.5135, 0.5247], ["H", "2i", 0.2022, 0.0236, 0.5476], ["H", "2i", 0.2556, 0.7835, 0.4502], ["H", "2i", 0.2864, 0.5351, 0.9763], ["H", "2i", 0.2779, 0.2659, 0.4737], ["H", "2i", 0.3217, 0.0241, 0.3736], ["H", "2i", 0.3726, 0.535, 0.4059], ["H", "2i", 0.4997, 0.2938, 0.7366], ["H", "2i", 0.476, 0.0495, 0.213]], "relaxed_in": "r²SCAN+rVV10", "before_relaxation": {"source": "a measured one from the Crystallography Open Database", "space_group": "P-1", "cell": {"a": 8.058, "b": 8.482, "c": 12.934, "alpha": 93.23, "beta": 94.81, "gamma": 104.64}, "sites": [["Ag", "2i", 0.109, 0.0227, 0.1165], ["Ag", "2i", 0.2953, 0.852, 0.9808], ["C", "2i", 0.0331, 0.5201, 0.2144], ["C", "2i", 0.0425, 0.4894, 0.6949], ["C", "2i", 0.051, 0.3739, 0.1646], ["C", "2i", 0.0711, 0.7837, 0.708], ["C", "2i", 0.0964, 0.6418, 0.6528], ["C", "2i", 0.0961, 0.6778, 0.1657], ["C", "2i", 0.1198, 0.936, 0.6661], ["C", "2i", 0.1723, 0.6609, 0.5579], ["C", "2i", 0.1891, 0.9474, 0.5733], ["C", "2i", 0.2161, 0.8092, 0.5189], ["C", "2i", 0.3127, 0.1958, 0.9268], ["C", "2i", 0.3357, 0.495, 0.9189], ["C", "2i", 0.3539, 0.3154, 0.3827], ["C", "2i", 0.369, 0.3513, 0.8753], ["C", "2i", 0.3807, 0.1768, 0.3289], ["C", "2i", 0.4073, 0.4662, 0.3471], ["C", "2i", 0.4556, 0.3623, 0.7879], ["C", "2i", 0.4663, 0.1923, 0.2424], ["C", "2i", 0.4753, 0.6526, 0.7963], ["C", "2i", 0.4923, 0.4874, 0.2558], ["O", "2i", 0.0866, 0.8064, 0.2133], ["O", "2i", 0.1565, 0.6679, 0.0802], ["O", "2i", 0.2023, 0.1898, 0.9894], ["O", "2i", 0.3812, 0.0819, 0.9039], ["N", "2i", 0.0033, 0.2289, 0.1994], ["N", "2i", 0.3868, 0.6405, 0.8842], ["H", "2i", 0.0586, 0.3957, 0.6609], ["H", "2i", 0.1006, 0.381, 0.1021], ["H", "2i", 0.1048, 0.029, 0.7016], ["H", "2i", 0.1925, 0.5706, 0.5219], ["H", "2i", 0.2191, 0.0483, 0.5456], ["H", "2i", 0.2641, 0.8196, 0.456], ["H", "2i", 0.273, 0.4863, 0.9764], ["H", "2i", 0.299, 0.3041, 0.4433], ["H", "2i", 0.3396, 0.074, 0.3527], ["H", "2i", 0.3875, 0.5564, 0.3834], ["H", "2i", 0.4797, 0.2698, 0.7574], ["H", "2i", 0.4867, 0.1005, 0.2084]]}}, "values": {"formation_energy_eV_per_atom": -0.151, "energy_above_hull_meV_per_atom": 229, "cohesive_energy_eV_per_atom": 5.39, "band_gap_eV": 1.85, "gap_is_direct": true, "least_direct_gap_eV": 1.85, "density_g_per_cm3": 2.32, "volume_Å3_per_atom": 10.0, "magnetic_order": "none", "covalent_groups_of_non_metals_per_formula_unit": {"C10H6NO2": 1}, "dimensions_of_bonding": 1, "is_polar": false, "nearest_neighbours_Å": {"C–H": 1.08, "C–O": 1.25, "C–N": 1.31, "C–C": 1.37, "Ag–O": 2.18}, "neighbours": {"Ag1": "2 O at 2.26 and 2.27 Å, 1 N at 2.34 Å and 2 Ag at 2.82 and 2.89 Å [AgO₂N, with angles of 90, 108 and 158°]", "Ag2": "3 O (1 at 2.18, 1 at 2.20 and 1 at 2.91 Å, the nearest two 168° apart), 1 N at 2.49 Å and 1 Ag at 2.82 Å [AgO₃N, with angles of 81 to 168°; 1 more O at 3.10 Å]", "C1, C5, C14 and C20": "3 C at 1.37 to 1.50 Å", "C2, C7, C8, C9, C10, C13, C15, C16, C17 and C18": "1 H at 1.08 to 1.09 Å and 2 C at 1.37 to 1.41 Å (C–C–C 119 to 121°)", "C3 and C12": "1 H at 1.08 Å, 1 N at 1.31 to 1.32 Å and 1 C at 1.41 Å (N–C–C 124 to 125°)", "C4 and C19": "1 N at 1.36 to 1.37 Å and 2 C at 1.41 to 1.43 Å", "C6 and C11": "2 O at 1.25 to 1.27 Å (127° apart) and 1 C at 1.50 Å", "O1, O2 and O3": "1 C at 1.25 to 1.26 Å and 1 Ag at 2.18 to 2.27 Å (C–O–Ag 114 to 133°)", "O4": "1 C at 1.27 Å and 2 Ag at 2.20 and 2.91 Å", "N1 and N2": "2 C at 1.31 to 1.37 Å (118 to 119° apart) and 1 Ag at 2.34 to 2.49 Å", "H1, H2, H3, H4, H5, H6, H7, H8, H9, H10, H11 and H12": "1 C at 1.08 to 1.09 Å"}, "shortest_distances_of_other_pairs_Å": {"Ag–C": 2.96}, "lowest_mixture_of_other_formulas": [{"formula": "C", "share_of_atoms": 0.487}, {"formula": "(NH4)2CO3·H2O", "space_group": "Pnma", "share_of_atoms": 0.212, "formation_energy_eV_per_atom": -0.855, "structure_is_from": "OQMD"}, {"formula": "NH3·H2O", "space_group": "Pbca", "share_of_atoms": 0.175, "formation_energy_eV_per_atom": -0.675}, {"formula": "H2O", "space_group": "R-3", "share_of_atoms": 0.075, "formation_energy_eV_per_atom": -1.067, "structure_is_from": "the Materials Project"}, {"formula": "Ag", "share_of_atoms": 0.05}], "energy_above_that_mixture_meV_per_atom": 229}, "measured": ["Measured at an unlisted temperature: a = 8.058 Å, b = 8.482 Å, c = 12.934 Å, α = 93.23°, β = 94.81° and γ = 104.64° (Liu et al., Acta Crystallographica E, 2012; COD 2236335). The relaxed volume is 5.8% smaller. In the measured cell, the relaxed fractional coordinates put the farthest atom 0.54 Å from its measured place. One Ag atom's nearest N in the measured crystal lies at 2.43 Å, and in the relaxed one those two lie 2.49 Å apart. Either the calculation or the measurement may be at fault, since published coordinates are often much less sure than the cell."], "notes_on_the_results": {"notes": ["DFT reaches this structure both by itself and after a learned potential has taken the relaxation's first steps. No distortion of lower symmetry was looked for, except any that an order of spins or orbitals brings, so the crystal may be unstable against one.", "The crystal's relaxation moved far from the starting structure.", "Its volume ends 6% smaller than in the measured structure from which it began. The calculation leaves out thermal and zero-point expansion.", "Through its 2 O and 1 N, Ag1 shares no corner. Through its 3 O and 1 N, Ag2 shares an edge with 1 Ag. That count leaves out C.", "The strongest bonds, judged by their lengths, form chains, and the shortest contact between those is H–H at 2.25 Å. Between atoms other than H it is Ag–O at 2.91 Å.", "No moments survive from a start with parallel spins.", "The band gap is direct, at the zone-boundary point k = (0.5, 0, −0.5). Here k is in the reciprocal axes of the conventional cell."]}, "run_times": {"relaxation_and_ground_state": ["The learned potential PET-MAD, first guess at the structure, which DFT may not use (80 atoms): 46 s on 4 vCPUs (Intel Xeon).", "r²SCAN+rVV10 single point, 2 runs (80 atoms, 12 k-points, spin-polarised): 15 to 20 s each on 16 vCPUs.", "r²SCAN+rVV10 relaxation, 5 runs (80 atoms): from 15 s (12 k-points, 2 steps) to 68 s (12 k-points, 15 steps) on 16 vCPUs (AMD EPYC), summing to 3.1 min.", "r²SCAN+rVV10 single point with band energies, 3 runs (80 atoms, 12 k-points): from 29 s (bands at 30 k-points) to 42 s (bands at 65 k-points) on 16 vCPUs (AMD EPYC), summing to 1.8 min.", "Together these used 90 vCPU-minutes."]}}